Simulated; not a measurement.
{"formula": "Cu2ScGaO4", "space_group": "P-3m1", "property": "electronic permittivity and Born charges", "method": {"name": "HSE06 perturbation theory, with the ions held, on the structure from r²SCAN", "program": "dft", "known_error": "In our tests of HSE06 on 19 crystals without moments, the electronic permittivity was typically 2% from the measured one, and at worst 35% too low."}, "notes": ["The indices and the reflectance, at normal incidence, hold well below the gap and above the vibrations, and the polarisability is by Clausius and Mossotti's relation. A single permittivity is a mean over directions, and the single index and the reflectance follow from the mean electronic permittivity. The principal indices are listed lowest first, and the birefringence is their spread.", "Tensors have x along a and y in the plane of a and b, and a Born tensor is that of the atom at its site's listed position, with a row for each direction of the field. An element's sites are numbered in the structure's order.", "The structure's stability wasn't tested in HSE06.", "The remaining notes are on the crystal's structure and ground state.", "r²SCAN binds monovalent Cu in oxides too weakly against divalent Cu and the metal, by about 0.1 eV for each Cu atom in our test against measurement. So it makes Cu₂O unstable against CuO and Cu, though the real one is stable.", "r²SCAN puts Cu's and Ag's filled d levels too high, so such a compound's gap is typically 0.8 to 1.5 eV too narrow, and can close."], "caution": "Some of these results are doubtful; see the notes after them.", "values": {"electronic_permittivity": 4.72, "refractive_index": 2.17, "principal_refractive_indices": [2.037, 2.239, 2.239], "birefringence": 0.202, "reflectance_below_the_gap": 0.137, "electronic_polarisability_Å3_per_formula_unit": 12.5, "electronic_permittivity_tensor": [[5.01, 0, 0], [0, 5.01, 0], [0, 0, 4.15]], "born_charges_e": [{"site": "Cu", "mean": 0.84, "tensor": [[0.52, 0, 0], [0, 0.52, 0], [0, 0, 1.47]]}, {"site": "Sc", "mean": 3.73, "tensor": [[4.1, 0, 0], [0, 4.1, 0], [0, 0, 2.98]]}, {"site": "Ga", "mean": 3.31, "tensor": [[3.56, 0, 0], [0, 3.56, 0], [0, 0, 2.8]]}, {"site": "O1", "mean": -2.27, "tensor": [[-2.31, 0, 0], [0, -2.31, 0], [0, 0, -2.2]]}, {"site": "O2", "mean": -2.08, "tensor": [[-2.05, 0, 0], [0, -2.05, 0], [0, 0, -2.15]]}]}, "structure": {"cell": {"a": 3.092, "c": 11.411}, "sites": [["Cu", "2d", "1/3", "2/3", 0.2538], ["Sc", "1a", 0, 0, 0], ["Ga", "1b", 0, 0, 0.5], ["O", "2d", "1/3", "2/3", 0.0937], ["O", "2d", "1/3", "2/3", 0.4154]], "relaxed_in": "r²SCAN", "starting_structure": "a calculated one from the Open Quantum Materials Database"}, "ground_state": {"method": "r²SCAN", "program": "dft", "energy_above_hull_meV_per_atom": 38, "magnetic_order": "none"}, "notes_on_the_results": {"notes": ["Where the gap without exact exchange is narrow or closed, as it is here, HSE06's electronic permittivity can be far off."]}, "run_times": {"this_property": ["HSE06 single point (8 atoms, 72 k-points): 11 s on 16 vCPUs (AMD EPYC).", "HSE06 DFPT permittivity and Born charges with their ground state (8 atoms, 72 k-points, further k-points of its own for the field's response): 29 s on 16 vCPUs (AMD EPYC).", "Together these used 11 vCPU-minutes."]}}